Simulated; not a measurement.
{"formula": "RbNaNi2Cl8", "space_group": "R-3", "property": "orbital make-up of the electronic states", "method": {"name": "r²SCAN+U+rVV10 (U = 2.4 eV on Ni), with Löwdin's projections of the states", "program": "our DFT code", "known_error": "In our tests on eleven compounds of Cr to Ni, VASP's U, which acts on other orbitals than our DFT code's, gave the d states 1 to 9 points more of the valence edge, in one made the lowest empty state another band's, and moved the d states' centre up by up to 0.4 eV and the anion's p down by up to 0.6 in the five where those were compared, while another choice of orbitals often changes a share by 10 to 60% of itself."}, "notes": ["Our DFT code projects the states on free atoms' orbitals, made orthogonal by Löwdin's method, and our own script averages over energy, so counts and shares are approximate.", "A shell's centre is the mean energy of the middle 80% of its filled states, over all its element's atoms, and its marks are the means around their 10% and 90% points. Its count includes its share of the bonds, so a formally empty shell has one too.", "Energies are from the valence-band top, and states are counted down to −12 eV, or −17 for Rb 4p and Cl 3p. A shell may have gaps between its marks, so its centre is a mean and needn't be a level. Weight in a distant band can pull a mark far out, and the centre too.", "The U lowers the filled states of the shell that it acts on and raises the empty ones, so these figures depend on its size.", "The shares of the highest filled and the lowest empty state are means over any states that are degenerate with them. Those within 0.3 eV can differ, since a flatter band nearby can outweigh that state.", "The rest of the states lies in shells that aren't named, such as most elements' outer s, or in no orbital, as between the atoms. Most metals' empty p shells aren't projected on, so their neighbours' counts and shares take in part of that weight.", "These states are calculated without spin–orbit coupling, which would split Rb 4p.", "The remaining notes are on the crystal's structure and ground state.", "In our tests on five chlorides and bromides, the gap in r²SCAN with a U was up to 1.5 eV too narrow.", "r²SCAN+U+rVV10 can choose the wrong magnetic order, or give one to a crystal that really has none."], "caution": "The crystal's structure or ground state is in some doubt; see the notes after the results.", "structure": {"cell": {"a": 6.317, "c": 26.943}, "sites": [["Rb", "3a", 0, 0, 0], ["Na", "3b", 0, 0, 0.5], ["Ni", "6c", 0, 0, 0.2519], ["Cl", "6c", 0, 0, 0.3317], ["Cl", "18f", -0.0035, 0.3553, 0.4395]], "relaxed_in": "r²SCAN+U+rVV10 (U = 2.4 eV on Ni)", "starting_structure": "a calculated one from the Alexandria database"}, "values": {"filled_shells": {"Rb 4p": {"electrons_per_atom": 6.0, "centre_eV": -8.5, "lower_mark_eV": -8.5, "upper_mark_eV": -8.5}, "Ni 3d": {"electrons_per_atom": 8.1, "centre_eV": -4.04, "lower_mark_eV": -5.6, "upper_mark_eV": -1.1}, "Cl 3p": {"electrons_per_atom": 5.5, "centre_eV": -1.43, "lower_mark_eV": -3.4, "upper_mark_eV": -0.3}}, "shares_within_0.3_eV_of_the_valence_band_top_percent": {"Cl 3p": 90, "Ni 3d": 9, "the rest": 1}, "shares_within_0.3_eV_of_the_conduction_band_bottom_percent": {"Ni 3d": 59, "Cl 3p": 39, "the rest": 2}, "shares_of_the_highest_filled_state_percent": {"Cl 3p": 90, "Ni 3d": 9}, "shares_of_the_lowest_empty_state_percent": {"Ni 3d": 63, "Cl 3p": 34, "the rest": 3}}, "ground_state": {"method": "r²SCAN+U+rVV10", "program": "our DFT code", "energy_above_hull_meV_per_atom": 177, "magnetic_order": "antiferromagnetic"}, "notes_on_the_results": {"notes": ["The highest energy at which Rb 4p holds most of the states is −8.43 eV, and the next band begins 2.80 eV above that.", "The remaining notes are on the crystal's structure and ground state.", "The electrons with a U may settle in several states, and this is the lowest that a search found in this cell."]}, "run_times": {"this_property": ["Our DFT code, r²SCAN+U+rVV10 single point with density of states (24 atoms, 45 k-points, 420-point k-mesh for the density of states, spin-polarised): 2.9 min on 16 vCPUs (Intel Xeon)."]}}